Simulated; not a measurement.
{"formula": "In7Bi3", "space_group": "Cmmm", "property": "electric field gradients and quadrupole couplings", "method": {"name": "r²SCAN+rVV10", "program": "dft", "known_error": "In our tests on 74 crystals, 83 quadrupole couplings of various elements lay typically 10% from the measured ones, and within 25% four times in five, though small ones can be far off."}, "notes": ["The gradients are for atoms at rest. Vzz is the tensor's principal value of largest size. A coupling is the size of eQVzz/h, for the isotope's tabulated quadrupole moment Q (Stone, IAEA, INDC(NDS)-0833, 2021, and for Bi arXiv:2503.19488). A site's number counts its element's sites in the structure's order. The gradients are calculated with harder PAW data than usual, which can change the gradients at elements other than Bi by about a tenth.", "Spin–orbit coupling is left out, which can move the gradients at and beside In and Bi. In our tests it moved some heavy elements' by next to nothing, and Bi's in Bi₂Se₃ by over half."], "caution": "Some of these results are doubtful; see the notes after them.", "structure": {"cell": {"a": 4.835, "b": 17.602, "c": 6.633}, "sites": [["In", "2a", 0, 0, 0], ["In", "4j", 0, 0.1941, 0.5], ["In", "8n", 0, 0.4037, 0.2525], ["Bi", "2d", 0, 0, 0.5], ["Bi", "4i", 0, 0.1892, 0]], "relaxed_in": "r²SCAN+rVV10", "starting_structure": "a calculated one from the Alexandria database"}, "values": {"sites": {"In1": {"Vzz_1e21_V_per_m2": null}, "In2": {"Vzz_1e21_V_per_m2": -2.76, "asymmetry": 0.49, "isotope": "115In", "quadrupole_coupling_size_MHz": 51.6, "highest_NQR_line_MHz": 8.43}, "In3": {"Vzz_1e21_V_per_m2": 2.17, "asymmetry": 0.16, "isotope": "115In", "quadrupole_coupling_size_MHz": 40.5, "highest_NQR_line_MHz": 6.73}, "Bi1": {"Vzz_1e21_V_per_m2": -6.88, "asymmetry": 0.11, "Vzz_axis": "along b (towards a neighbouring In)", "isotope": "209Bi", "quadrupole_coupling_size_MHz": 70.2, "highest_NQR_line_MHz": 11.7}, "Bi2": {"Vzz_1e21_V_per_m2": -11.2, "asymmetry": 0.51, "Vzz_axis": "along c (towards a neighbouring In)", "isotope": "209Bi", "quadrupole_coupling_size_MHz": 114, "highest_NQR_line_MHz": 18.6}}}, "ground_state": {"method": "r²SCAN+rVV10", "program": "dft", "energy_above_hull_meV_per_atom": 64, "magnetic_order": "none"}, "notes_on_the_results": {"notes": ["In 10²¹ V/m², Vzz comes out as −1.04 (asymmetry 0.84) at In1. That isn't given as a value, since it changes much with the k-points.", "At Bi1, a coarser mesh of k-points changes the gradient by 10%.", "At Bi2, a coarser mesh of k-points changes the gradient by 11%.", "By Löwdin's projections, Bi1's p orbital along the axis of Vzz holds 1.02 electrons, and the two across it 1.00 each on average; Bi2's p orbital along the axis of Vzz holds 1.05 electrons, and the two across it 1.00 each on average. These counts move charge from anions to cations, so they compare only between sites with like neighbours, and to about 0.03 electron. In our tests an imbalance of under 0.2 electron followed the gradient poorly.", "At In2 and In3, a coarser mesh of k-points may change the gradient by up to a quarter, or by 0.04 × 10²¹ V/m² where it is small.", "Where the asymmetry is near 1, Vzz's sign and axis say little.", "The remaining notes are on the crystal's structure and ground state.", "The crystal's relaxation began in space group C2/m with 10 atoms in the primitive cell, and ended within 0.03 Å of the higher symmetry of space group Cmmm."]}, "run_times": {"this_property": ["r²SCAN+rVV10 single point with electric field gradients, 2 runs (10 atoms, 800 eV cutoff): 77 s (756 k-points) and 2.2 min (1,512 k-points) on 16 vCPUs (AMD EPYC).", "r²SCAN+rVV10 single point (10 atoms, 320 k-points): 21 s on 16 vCPUs (AMD EPYC).", "Together these used 61 vCPU-minutes."]}}